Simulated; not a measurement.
{"formula": "K2Ca3Br8", "space_group": "C2/m", "property": "orbital make-up of the electronic states", "method": {"name": "r²SCAN+rVV10, with Löwdin's projections of the states", "program": "our DFT code", "known_error": "In our tests on 61 crystals, our DFT code and VASP agreed within 0.05 eV on a centre and 1 point on a share nine times in ten, but another choice of orbitals often changes a share by 10 to 60% of itself, and typically moves a centre by 0.1 eV, or by 0.3 for an early metal's d and 0.7 for a metal's p."}, "notes": ["Our DFT code projects the states on free atoms' orbitals, made orthogonal by Löwdin's method, and our own script averages over energy, so counts and shares are approximate.", "A shell's centre is the mean energy of the middle 80% of its filled states, over all its element's atoms, and its marks are the means around their 10% and 90% points. Its count includes its share of the bonds, so a formally empty shell has one too.", "Energies are from the valence-band top, and states are counted down to −17 eV. A shell may have gaps between its marks, so its centre is a mean and needn't be a level. Weight in a distant band can pull a mark far out, and the centre too.", "The shares of the highest filled and the lowest empty state are means over any states that are degenerate with them. Those within 0.3 eV can differ, since a flatter band nearby can outweigh that state.", "The empty d shell of Ca is projected on for the shares, and not for the counts.", "The d shell of Ca is wide enough to take in part of the neighbours' states, so its weight in the filled states can be too high.", "These states are calculated without spin–orbit coupling, which would split Br 4p.", "The remaining notes are on the crystal's structure and ground state.", "The gap of a halide in r²SCAN+rVV10 is typically 25 to 35% too narrow, by our tests."], "caution": "Some of these results are doubtful; see the notes after them.", "values": {"filled_shells": {"K 3p": {"electrons_per_atom": 6.0, "centre_eV": -11.61, "lower_mark_eV": -11.7, "upper_mark_eV": -11.5}, "Br 4p": {"electrons_per_atom": 5.8, "centre_eV": -0.97, "lower_mark_eV": -1.9, "upper_mark_eV": -0.2}}, "shares_within_0.3_eV_of_the_valence_band_top_percent": {"Br 4p": 98, "Ca 3d": 1, "the rest": 1}, "shares_within_0.3_eV_of_the_conduction_band_bottom_percent": {"Ca 3d": 35, "Br 4p": 2, "the rest": 63}, "shares_of_the_highest_filled_state_percent": {"Br 4p": 99, "the rest": 1}, "shares_of_the_lowest_empty_state_percent": {"Ca 3d": 10, "the rest": 90}}, "structure": {"cell": {"a": 15.746, "b": 8.516, "c": 7.31, "beta": 108.66}, "sites": [["K", "4i", 0.2653, 0, 0.8375], ["Ca", "2a", 0, 0, 0], ["Ca", "4h", 0, 0.2598, 0.5], ["Br", "4i", 0.1054, 0, 0.408], ["Br", "4i", 0.3842, 0, 0.5518], ["Br", "8j", 0.1084, 0.2329, 0.8993]], "relaxed_in": "r²SCAN+rVV10", "starting_structure": "a calculated one from the Open Quantum Materials Database"}, "ground_state": {"method": "r²SCAN+rVV10", "program": "our DFT code", "energy_above_hull_meV_per_atom": 25, "magnetic_order": "none"}, "notes_on_the_results": {"notes": ["The highest energy at which K 3p holds most of the states is −11.52 eV, and the next band begins 9.30 eV above that.", "The rest of the states lies in shells that aren't named, such as most elements' outer s, or in no orbital, as between the atoms. At the conduction-band bottom it is so large that the named shells are a poor description. Most metals' empty p shells aren't projected on, so their neighbours' counts and shares take in part of that weight."]}, "run_times": {"this_property": ["Our DFT code, r²SCAN+rVV10 single point with density of states, 2 runs (13 atoms, 4×4×4 k-mesh, 8×8×8 k-mesh for the density of states): 47 to 49 s each on 16 vCPUs (Intel Xeon).", "Of these, the runs added for the analysis of the shells (methods run: r²SCAN+rVV10) used 13 vCPU-minutes.", "Of these, the runs added for the analysis of the band edges (methods run: r²SCAN+rVV10) used 13 vCPU-minutes.", "A calculation may also rest on runs that weren't added for it."]}}